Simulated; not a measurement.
{"series": "desorption of a radical, as the face changes (reaction: H* → H(g); crystal: GaN; cover of the other sites: H; other atom's group: H)", "what_changes": "the face", "about": "These values are gathered from the members' own records, and the series may have further members that aren't given here. A pair of members is compared in the methods that have both. The methods disagree on it if two put it in opposite orders, each by more than any stated margin, and it's otherwise too close to tell if one is within that margin. Signs are counted likewise. A percentage is null where the mean size is within the margin. Agreement between methods doesn't show that they're right.", "quantities": [{"quantity": "the desorption energy, in eV", "methods_and_checks": ["Plane-wave PAW DFT on slabs in the DFT code, with no zero-point terms. A learned potential proposed the structures, r²SCAN+rVV10 converged them, and any other method is a single point on those. Too few measurements were found to check this sort of step. Against the measured barrier to methyl's desorption from GaAs(001), whose face and coverage needn't be ours, r²SCAN+rVV10 was 0.37 eV too low (19% of its size). On the same structures the error was 0.26 eV (13%) in HSE06-D3(BJ), 0.36 eV (18%) in rev-vdW-DF2, 0.74 eV (38%) in RPBE. RPBE has no dispersion term, so can put a state that dispersion binds, as it does a large adsorbed molecule, far too high. The methods' agreement is therefore also counted without it."], "members": [{"member": "(000-1), at a surface N atom, with one top atom in four uncovered", "r²SCAN+rVV10": 4.72, "HSE06-D3(BJ)": 4.85, "rev-vdW-DF2": 4.81, "RPBE": 4.54}, {"member": "(0001), at a surface Ga atom, with one top atom in four uncovered", "r²SCAN+rVV10": 3.57, "HSE06-D3(BJ)": 3.58, "rev-vdW-DF2": 3.59, "RPBE": 3.33, "ωB97M-V": 3.74}, {"member": "(0001)-2×2 with N adatoms, at a surface N adatom", "r²SCAN+rVV10": 4.85, "HSE06-D3(BJ)": 4.96, "rev-vdW-DF2": 4.93, "RPBE": 4.66, "ωB97M-V": 5.14}], "agreement": {"margin": 0.03, "all methods but RPBE": {"on_each_member's_sign": {"agree": 3, "disagree": 0}, "on_each_pair's_order": {"agree": 3, "disagree": 0}}, "all methods": {"on_each_member's_sign": {"agree": 3, "disagree": 0}, "on_each_pair's_order": {"agree": 3, "disagree": 0}}, "HSE06-D3(BJ) against r²SCAN+rVV10": {"on_each_member's_sign": {"agree": 3, "disagree": 0}, "on_each_pair's_order": {"agree": 3, "disagree": 0}, "mean_difference": 0.0833, "mean_absolute_difference_as_percent_of_the_mean_size": 1.9, "mean_absolute_difference_in_changes_between_members_as_percent_of_their_mean_size": 9.4}, "rev-vdW-DF2 against r²SCAN+rVV10": {"on_each_member's_sign": {"agree": 3, "disagree": 0}, "on_each_pair's_order": {"agree": 3, "disagree": 0}, "mean_difference": 0.0633, "mean_absolute_difference_as_percent_of_the_mean_size": 1.4, "mean_absolute_difference_in_changes_between_members_as_percent_of_their_mean_size": 5.5}, "ωB97M-V against r²SCAN+rVV10": {"on_each_member's_sign": {"agree": 2, "disagree": 0}, "on_each_pair's_order": {"agree": 1, "disagree": 0}, "mean_difference": 0.23, "mean_absolute_difference_as_percent_of_the_mean_size": 5.5, "mean_absolute_difference_in_changes_between_members_as_percent_of_their_mean_size": 9.4}, "RPBE against r²SCAN+rVV10": {"on_each_member's_sign": {"agree": 3, "disagree": 0}, "on_each_pair's_order": {"agree": 3, "disagree": 0}, "mean_difference": -0.203, "mean_absolute_difference_as_percent_of_the_mean_size": 4.6, "mean_absolute_difference_in_changes_between_members_as_percent_of_their_mean_size": 4.7}}}]}